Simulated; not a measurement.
{"formula": "Np2NCl3", "space_group": "C2/m", "property": "magnetic ground state among collinear orders", "method": {"name": "r²SCAN", "program": "dft", "known_error": "On compounds of Ce, Yb and the actinides in our tests, it told rightly whether a magnet has a net moment or is an antiferromagnet in 29 of 41, and gave moments to 30 of 43 that have no magnetic order."}, "notes": ["The moments are spins alone, and a site's is that within a sphere whose radius is about 0.4 of its atom's shortest bond.", "A label such as Np1 counts that element's sites, in the structure's order.", "The values with spin–orbit coupling rest on a further run, with no atom moved and the spins started along c. All the others leave it out. A small change in an actinide's spin doesn't show that the coupling matters little.", "A partly filled 5f shell has several states in r²SCAN, and a calculation can end in one that is up to 0.1 eV per atom above the lowest, with another gap and another ranking of the magnetic orders.", "The moments on neptunium are the spins alone, without the orbital moment, which opposes the spin and is usually as large or larger. The real moments on neptunium, and their order, may be quite different, or they may vanish.", "r²SCAN puts the filled 5f levels of neptunium too high and the empty ones too low, so the real gap may be much wider than r²SCAN's, as it was by 1.5 to 2 eV in our tests of three dioxides.", "With spin–orbit coupling a gap in r²SCAN is usually too narrow, so it needn't be nearer the real one than the gap without."], "caution": "Some of these results are doubtful; see the notes after them.", "structure": {"cell": {"a": 15.953, "b": 4.021, "c": 10.53, "beta": 118.12}, "sites": [["Np", "4i", 0.0894, 0, 0.4517], ["Np", "4i", 0.3671, 0, 0.2078], ["N", "4i", 0.0727, 0, 0.6551], ["Cl", "4i", 0.1645, 0, 0.017], ["Cl", "4i", 0.2744, 0, 0.3862], ["Cl", "4i", 0.4461, 0, 0.7581]], "relaxed_in": "r²SCAN", "starting_structure": "a calculated one from the Alexandria database"}, "values": {"magnetic_order": "antiferromagnetic", "net_moment_μB_per_formula_unit": 0.0, "site_moments_μB": {"Np1": [3.2, -3.2], "Np2": [3.39, -3.39], "N": [0.09, -0.09]}, "with_spin_orbit": {"sizes_of_spin_moments_μB": {"Np": {"from": 3.05, "to": 3.25}}}, "without_it_on_the_same_k_points": {"sizes_of_spin_moments_μB": {"Np": {"from": 3.2, "to": 3.39}}}}, "ground_state": {"method": "r²SCAN", "program": "dft", "energy_above_hull_meV_per_atom": 0}, "notes_on_the_results": {"notes": ["By their coarse meshes of k-points, the list's energies can be several meV off.", "Spins are parallel out to 3.45 Å, and opposed in half of the Np1–Np2 pairs at 3.82 Å and in half at 3.88 Å. The pairs that Cl bridges at over 140° are Np–Cl–Np at 6.08 Å (156°), all parallel.", "This is the lowest state found from 26 collinear starts. The list's distances and energies, per Np, are from rougher runs with fewer k-points, on the structure relaxed from parallel spins. With the two compared states relaxed and with the full k-points, this state lies 1.4 meV per Np below parallel spins. The list leaves out further states, from −6.3 up.", "In its magnetic order, a distortion strains the crystal by up to 0.7% and shifts atoms by up to 0.04 Å, which is averaged out in the structure that is given."]}}